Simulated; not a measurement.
{"formula": "UCo", "space_group": "I2_13", "property": "orbital make-up of the electronic states", "method": {"name": "r²SCAN, with Löwdin's projections of the states", "program": "our DFT code", "known_error": "In our tests on 61 crystals, our DFT code and VASP agreed within 0.05 eV on a centre and 1 point on a share nine times in ten, but another choice of orbitals often changes a share by 10 to 60% of itself, and typically moves a centre by 0.1 eV, or by 0.3 for an early metal's d and 0.7 for a metal's p."}, "notes": ["Our DFT code projects the states on free atoms' orbitals, made orthogonal by Löwdin's method, and our own script averages over energy, so counts and shares are approximate.", "A shell's centre is the mean energy of the middle 80% of its filled states, over all its element's atoms, and its marks are the means around their 10% and 90% points. Its count includes its share of the bonds, so a formally empty shell has one too.", "Energies are from the Fermi level, and states are counted down to −12 eV, or −17 for U 6d. A shell may have gaps between its marks, so its centre is a mean and needn't be a level. Weight in a distant band can pull a mark far out, and the centre too.", "In reality the 5f states of U are much changed by spin–orbit coupling and by correlation, which are left out, so their figures are only a rough guide.", "Densities of states are of both spins, and are converged to about 5%, except beside narrow peaks and in dips. Those at the Fermi level are averaged over about 0.1 eV, so beside a steep edge they take in its tail.", "The rest of the states lies in shells that aren't named, such as most elements' outer s, or in no orbital, as between the atoms. Most metals' empty p shells aren't projected on, so their neighbours' counts and shares take in part of that weight.", "The d shell of U is wide enough to take in part of the neighbours' states, so its weight in the filled states and at the Fermi level can be too high.", "The remaining notes are on the crystal's structure and ground state.", "DFT can miss strong correlation in the 5f bands of uranium, so the real states at the Fermi level may be quite different."], "caution": "The crystal's structure or ground state is in some doubt; see the notes after the results.", "structure": {"cell": {"a": 6.258}, "sites": [["U", "8a", 0.0349, 0.0349, 0.0349], ["Co", "8a", 0.2968, 0.2968, 0.2968]], "relaxed_in": "r²SCAN", "starting_structure": "a measured one from the Crystallography Open Database"}, "values": {"filled_shells": {"U 6d": {"electrons_per_atom": 3.0, "centre_eV": -3.03, "lower_mark_eV": -4.8, "upper_mark_eV": -0.8}, "U 5f": {"electrons_per_atom": 3.0, "centre_eV": -1.5, "lower_mark_eV": -3.2, "upper_mark_eV": -0.4}, "Co 3d": {"electrons_per_atom": 7.7, "centre_eV": -2.28, "lower_mark_eV": -3.6, "upper_mark_eV": -1.1}}, "states_at_the_fermi_level_per_eV_per_atom": 0.84, "mean_states_per_eV_per_atom_in_ranges_from_the_fermi_level": {"−1.5 to 0 eV": 1.4, "−0.3 to 0 eV": 0.61, "0 to 0.3 eV": 1.99, "0 to 1.5 eV": 2.79}, "shares_at_the_fermi_level_percent": {"U 5f": 70, "Co 3d": 18, "U 6d": 9, "the rest": 4}, "states_at_the_fermi_level_per_eV_per_atom_of_its_element": {"U 6d": 0.14, "U 5f": 1.17, "Co 3d": 0.3}}, "ground_state": {"method": "r²SCAN", "program": "our DFT code", "energy_above_hull_meV_per_atom": 0, "magnetic_order": "none"}, "notes_on_the_results": {"notes": ["Within 1.5 eV of the Fermi level the density of states, per eV and atom and averaged over about 0.1 eV, is highest (3.86) at +0.70 eV. Within 1.5 eV of the Fermi level it is lowest (0.60) at −0.20 eV.", "The remaining notes are on the crystal's structure and ground state.", "Spin–orbit coupling takes the ground state's density of states at the Fermi level from 0.84 to 1.24 per eV per atom. So large a change may come from a sharp peak, and is then unreliable."]}, "run_times": {"this_property": ["Our DFT code, r²SCAN single point with density of states (8 atoms, 8×8×8 k-mesh, 15×15×15 k-mesh for the density of states): 29 s on 16 vCPUs (AMD EPYC)."]}}